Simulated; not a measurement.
{"formula": "Sr3Ga8Al3", "space_group": "Immm", "property": "electric field gradients and quadrupole couplings", "method": {"name": "r²SCAN", "program": "dft", "known_error": "In our tests on 74 crystals, 83 quadrupole couplings of various elements lay typically 10% from the measured ones, and within 25% four times in five, though small ones can be far off."}, "notes": ["The gradients are for atoms at rest. Vzz is the tensor's principal value of largest size. A coupling is the size of eQVzz/h, for the isotope's tabulated quadrupole moment Q (Stone, IAEA, INDC(NDS)-0833, 2021). A site's number counts its element's sites in the structure's order."], "caution": "Some of these results are doubtful; see the notes after them.", "values": {"sites": {"Sr1": {"Vzz_1e21_V_per_m2": 0.96, "asymmetry": 0.27, "isotope": "87Sr", "quadrupole_coupling_size_MHz": 7.08, "highest_NQR_line_MHz": 1.17}, "Sr2": {"Vzz_1e21_V_per_m2": -2.06, "asymmetry": 0.72, "isotope": "87Sr", "quadrupole_coupling_size_MHz": 15.2, "highest_NQR_line_MHz": 2.43}, "Ga1": {"Vzz_1e21_V_per_m2": 4.04, "asymmetry": 0.97, "isotope": "69Ga", "quadrupole_coupling_size_MHz": 16.7, "highest_NQR_line_MHz": 9.56}, "Ga2": {"Vzz_1e21_V_per_m2": 1.16, "asymmetry": 0.16, "isotope": "69Ga", "quadrupole_coupling_size_MHz": 4.78, "highest_NQR_line_MHz": 2.4}, "Al1": {"Vzz_1e21_V_per_m2": 0.78, "asymmetry": 0.92, "Vzz_axis": "along b", "isotope": "27Al", "quadrupole_coupling_size_MHz": 2.78, "highest_NQR_line_MHz": 0.745}, "Al2": {"Vzz_1e21_V_per_m2": -1.58, "asymmetry": 0.63, "Vzz_axis": "along b", "isotope": "27Al", "quadrupole_coupling_size_MHz": 5.61, "highest_NQR_line_MHz": 1.58}}}, "structure": {"cell": {"a": 4.405, "b": 9.971, "c": 13.301}, "sites": [["Sr", "2a", 0, 0, 0], ["Sr", "4i", 0, 0, 0.3067], ["Ga", "8l", 0, 0.279, 0.1435], ["Ga", "8l", 0, 0.3667, 0.3401], ["Al", "2d", 0.5, 0, 0.5], ["Al", "4h", 0, 0.2083, 0.5]], "relaxed_in": "r²SCAN", "starting_structure": "a calculated one from the Alexandria database"}, "ground_state": {"method": "r²SCAN", "program": "dft", "energy_above_hull_meV_per_atom": 95, "magnetic_order": "none"}, "notes_on_the_results": {"notes": ["At Al1, a coarser mesh of k-points changes the gradient by 7%.", "By Löwdin's projections, Al1's p orbital along the axis of Vzz holds 0.59 electrons, and the two across it 0.67 each on average; Al2's p orbital along the axis of Vzz holds 0.74 electrons, and the two across it 0.61 each on average. These counts move charge from anions to cations, so they compare only between sites with like neighbours, and to about 0.03 electron. In our tests an imbalance of under 0.2 electron followed the gradient poorly.", "At Sr1, Sr2, Ga1 and Ga2, a coarser mesh of k-points may change the gradient by up to a quarter, or by 0.04 × 10²¹ V/m² where it is small.", "Where the asymmetry is near 1, Vzz's sign and axis say little."]}, "run_times": {"this_property": ["r²SCAN single point with electric field gradients, 2 runs (14 atoms): 10 s (324 k-points) and 15 s (675 k-points) on 16 vCPUs (AMD EPYC).", "r²SCAN single point (14 atoms, 324 k-points): 14 s on 16 vCPUs (AMD EPYC).", "Together these used 10 vCPU-minutes."]}}